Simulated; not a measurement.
{"formula": "BaPdO3", "space_group": "P6_3mc", "property": "refractive index and optical absorption", "method": {"name": "r²SCAN by independent particles, moved to HSE06's gap, without excitons, local fields, phonons or spin–orbit coupling", "program": "dft", "known_error": "In our tests on 54 crystals with direct gaps over 1.2 eV, it missed the refractive index measured below the gap by 3% on average, while Abbe numbers were about a quarter too high, and absorption near the edge was often only half the measured."}, "notes": ["If this gap lies between the filled and the empty d levels of Pd, excitations within that shell can absorb light far below it.", "The onsets share the error of HSE06's gap. We have no test on such crystals, and in our tests on nine compounds of Pd, Pt or Ir without moments, none an oxide, fluoride or chloride, HSE06 missed the measured gap by 0.3 eV on average, either way.", "The remaining notes are on the crystal's structure and ground state.", "In our tests on compounds of Rh, Ir, Pd, Pt or Au with oxygen or a halogen, the gap in r²SCAN was typically 30 to 50% narrower than HSE06's, which may itself be too wide."], "caution": "The crystal's structure or ground state is in some doubt; see the notes after the results.", "structure": {"cell": {"a": 5.72, "c": 5.326}, "sites": [["Ba", "2b", "1/3", "2/3", 0], ["Pd", "2a", 0, 0, 0.1528], ["O", "6c", 0.1525, 0.8475, 0.401]], "relaxed_in": "r²SCAN", "starting_structure": "a calculated one from the Open Quantum Materials Database"}, "values": {"refractive_index_at_long_wavelengths": 2.3, "electronic_permittivity": 5.3, "refractive_index_at_589_nm": 2.41, "refractive_index_at_589_nm_by_polarisation": {"across c": 2.3, "along c": 2.62}, "birefringence_at_long_wavelengths": 0.283, "birefringence_at_589_nm": 0.319, "abbe_number": 15, "onset_of_direct_absorption_at_1_per_μm_eV": 3.85, "onset_above_band_gap_eV": 0.52, "onset_of_direct_absorption_at_10_per_μm_eV": 4.09, "direct_absorption_at_589_nm_per_μm": 0, "efficiency_of_an_ideal_solar_cell_0.5_μm_thick_by_direct_absorption_percent": 0.3}, "ground_state": {"method": "r²SCAN", "program": "dft", "energy_above_hull_meV_per_atom": 16, "magnetic_order": "none"}, "notes_on_the_results": {"notes": ["Every transition is moved up by 1.45 eV, which makes the least direct gap 3.54 eV, as in HSE06. The band gap in HSE06 is 3.32 eV, and without phonons nothing is absorbed between the two.", "The transition across r²SCAN's least direct gap, at M, is forbidden or nearly so: its Kane energy 2|p|²/m is under 0.01 eV. The first transition at that point whose mean Kane energy is 1 eV or more lies 1.93 eV higher.", "Direct absorption that is under 1 per μm, but can still matter in a thick piece, begins at the least direct gap of 3.54 eV.", "Some polarisation reaches 1 per μm at 3.76 eV, and at 3.88 eV all of them do, a spread of 0.12 eV. By axis, it is first reached at 3.88 eV across c and 3.76 eV along c.", "Up to 11 eV, the mean ε₂, smoothed by 0.1 eV, has peaks of 15 at 5.3 eV and 3.1 at 8.8 eV.", "The remaining notes are on the crystal's structure and ground state.", "The crystal lies 16 meV per atom above another structure of this formula, one built by analogy with a form of BaMnO₃, in space group P6_3cm."]}, "run_times": {"this_property": ["HSE06 single point with band energies (10 atoms, 80 k-points, bands at 8 k-points): 26 s on 16 vCPUs (AMD EPYC).", "r²SCAN single point with independent-particle optics, 2 runs (10 atoms, 150 k-points): 11 s (1 k-point for the optics, 36 empty bands) and 4.1 min (53 empty bands, k·p interpolation between the k-points) on 4 vCPUs (AMD EPYC).", "Together these used 24 vCPU-minutes."]}}